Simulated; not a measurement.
{"formula": "Ca2Cu2As3", "space_group": "Cmcm", "property": "orbital make-up of the electronic states", "method": {"name": "r²SCAN, with Löwdin's projections of the states", "program": "our DFT code", "known_error": "In our tests on 61 crystals, our DFT code and VASP agreed within 0.05 eV on a centre and 1 point on a share nine times in ten, but another choice of orbitals often changes a share by 10 to 60% of itself, and typically moves a centre by 0.1 eV, or by 0.3 for an early metal's d and 0.7 for a metal's p."}, "notes": ["Our DFT code projects the states on free atoms' orbitals, made orthogonal by Löwdin's method, and our own script averages over energy, so counts and shares are approximate.", "A shell's centre is the mean energy of the middle 80% of its filled states, over all its element's atoms, and its marks are the means around their 10% and 90% points. Its count includes its share of the bonds, so a formally empty shell has one too.", "Energies are from the Fermi level, and states are counted down to −12 eV, or −17 for As 4s and As 4p. A shell may have gaps between its marks, so its centre is a mean and needn't be a level. Weight in a distant band can pull a mark far out, and the centre too.", "Densities of states are of both spins, and are converged to about 5%, except beside narrow peaks and in dips. Those at the Fermi level are averaged over about 0.1 eV, so beside a steep edge they take in its tail.", "The rest of the states lies in shells that aren't named, such as most elements' outer s, or in no orbital, as between the atoms. Most metals' empty p shells aren't projected on, so their neighbours' counts and shares take in part of that weight.", "The empty d shell of Ca is projected on for the shares, and not for the counts.", "The d shell of Ca is wide enough to take in part of the neighbours' states, so its weight at the Fermi level can be too high."], "structure": {"cell": {"a": 4.17, "b": 20.712, "c": 6.436}, "sites": [["Ca", "4c", 0, 0.0297, 0.25], ["Ca", "4c", 0, 0.8358, 0.25], ["Cu", "8f", 0, 0.3037, 0.558], ["As", "4c", 0, 0.2266, 0.25], ["As", "8f", 0, 0.4173, 0.056]], "relaxed_in": "r²SCAN", "starting_structure": "a calculated one from the Alexandria database"}, "values": {"filled_shells": {"Cu 3d": {"electrons_per_atom": 9.7, "centre_eV": -3.04, "lower_mark_eV": -4.2, "upper_mark_eV": -1.9}, "As 4s": {"electrons_per_atom": 1.8, "centre_eV": -11.07, "lower_mark_eV": -12.4, "upper_mark_eV": -6.6}, "As 4p": {"electrons_per_atom": 4.3, "centre_eV": -3.01, "lower_mark_eV": -5.4, "upper_mark_eV": -0.7}}, "states_at_the_fermi_level_per_eV_per_atom": 0.32, "mean_states_per_eV_per_atom_in_ranges_from_the_fermi_level": {"−1.5 to 0 eV": 0.45, "−0.3 to 0 eV": 0.34, "0 to 0.3 eV": 0.3, "0 to 1.5 eV": 0.19}, "shares_at_the_fermi_level_percent": {"As 4p": 62, "Cu 3d": 17, "Ca 3d": 13, "As 4s": 2, "the rest": 6}, "states_at_the_fermi_level_per_eV_per_atom_of_its_element": {"Ca 3d": 0.15, "Cu 3d": 0.19, "As 4s": 0.015, "As 4p": 0.46}}, "ground_state": {"method": "r²SCAN", "program": "our DFT code", "energy_above_hull_meV_per_atom": 105, "magnetic_order": "none"}, "notes_on_the_results": {"notes": ["Within 1.5 eV of the Fermi level the density of states, per eV and atom and averaged over about 0.1 eV, is highest (0.77) at the lower end of that range. Within 1.5 eV of the Fermi level it is lowest (0.11) at the upper end of that range."]}, "run_times": {"this_property": ["Our DFT code, r²SCAN single point with density of states, 2 runs (14 atoms, 486 k-points, 2,560-point k-mesh for the density of states): 1.8 to 2.7 min each on 16 vCPUs (Intel Xeon).", "Of these, the runs added for the analysis of the shells (methods run: r²SCAN) used 43 vCPU-minutes.", "Of these, the runs added for the analysis of the Fermi level (methods run: r²SCAN) used 29 vCPU-minutes.", "A calculation may also rest on runs that weren't added for it."]}}